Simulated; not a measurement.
{"formula": "ScMg3Ir8", "space_group": "P3m1", "property": "optical response and colour of a metal", "method": {"name": "r²SCAN", "program": "dft", "known_error": "In our tests on 21 metals, its reflectance near 633 nm missed the measured one by 4 percentage points in the median, but by 19 to 28 in copper, TiN and AuAl₂, and in an earlier test by 38 in VN."}, "notes": ["The spectrum is that of independent particles, without local fields or spin–orbit coupling. The free electrons' damping isn't calculated, but taken as 0.1 eV. The transitions between bands are smeared by 0.1 eV, and their lifetimes, which would smooth peaks and dips, are left out.", "A reflectance is a flat surface's at normal incidence, and the colour is that of its mirror reflection in daylight. They and ε are means over polarisations. The film is free-standing and has that mean ε, and the sunlight is AM1.5G. The sphere is far smaller than the wavelength, and a value for a range is a mean over photon energy.", "The lowest plasmon is taken as the first energy at which ε₁ rises through zero with an ε₂ under 2, or under 5 if that zero is sharp. The strongest peak of energy loss can lie far higher. Over 8 eV ε₁ often grazes zero, so the plasmon can be many eV wide, and another zero could have counted. Its energy hasn't been tested against measurement."], "structure": {"cell": {"a": 5.168, "c": 8.433}, "sites": [["Sc", "1a", 0, 0, 0], ["Mg", "1a", 0, 0, 0.3659], ["Mg", "1b", "1/3", "2/3", 0.4942], ["Mg", "1b", "1/3", "2/3", 0.8515], ["Ir", "1c", "2/3", "1/3", 0.4236], ["Ir", "1c", "2/3", "1/3", 0.9227], ["Ir", "3d", 0.495, 0.505, 0.1744], ["Ir", "3d", 0.8381, 0.1619, 0.6751]], "relaxed_in": "r²SCAN", "starting_structure": "a guess, made by putting other elements into another crystal's structure, and relaxing or resizing it with learned potentials"}, "values": {"unscreened_plasma_energy_of_free_electrons_eV": 4.01, "least_unscreened_plasma_energy_over_polarisations_eV": 3.41, "polarisation_of_plasmon_and_onset": "across c", "lowest_plasmon_eV": 16.35, "interband_onset_eV": null, "reflectance_percent": {"450 nm": 59, "550 nm": 65, "633 nm": 62, "650 nm": 62}, "permittivity_at_633_nm": {"ε1": -2.2, "ε2": 33}, "interband_ε2": {"0.5 eV": 36, "0.75 eV": 41, "1 eV": 49, "1.25 eV": 49, "1.5 eV": 48, "2 eV": 33, "3 eV": 16, "5 eV": 7.9}, "plasmonic_quality_−ε1/ε2_at_633_nm": 0.07, "colour_CIELAB": {"L*": 84, "a*": -3, "b*": 4, "C*": 5}, "sunlight_absorbed_by_an_opaque_piece_percent": 36, "daylight_through_a_10_nm_film_percent": 14, "width_of_hyperbolic_range_eV": 0.0, "absorption_of_a_small_sphere_in_water_um2_per_um3": {"400 to 700 nm": 12, "700 to 1350 nm": 3.0}, "mean_interband_ε2_from_800_to_2500_nm": 45}, "ground_state": {"method": "r²SCAN", "program": "dft", "energy_above_hull_meV_per_atom": 0, "magnetic_order": "none"}, "notes_on_the_results": {"notes": ["The free electrons' plasma energy is 4.01 eV (4.3 across c and 3.4 along c). The plasmon is given for light polarised across c, where the crystal conducts best. That polarisation's ε₁ first rises through zero at 0.64 eV, but with an ε₂ of 43 that is too damped to count as a plasmon. The lowest zero that is sharp, or has little loss, is the plasmon at 16.35 eV.", "Up to 8 eV, the mean ε₂ of the transitions between bands has a local peak of 50 at 1.1 eV. For light polarised across c, the ε₂ of the transitions between bands is already over 1 at 0.3 eV, the lowest energy that is looked at, so no onset is given. A clear window, in which it stays under 1 just above the plasmon, is looked for only where the plasmon lies under 5 eV.", "At 633 nm, by axis, ε is −5.9 + 36i across c and 5.2 + 28i along c. Depending on the polarisation, it reflects 65% across c and 56% along c, a contrast of 9 points.", "The absorption of a small sphere of it in water has no strong, clear peak between 0.5 and 5 eV, but rises to 66 μm² per μm³ by 5 eV. The sphere's plasmon needs ε₁ near −3.5 and a small ε₂.", "From 1.82 eV to 2.16 eV, ε₁ is negative for one polarisation and positive for another, and that is the widest of several such stretches. But to count as hyperbolic it has to be larger in size than ε₂ in both, and no such range is 0.05 eV wide. Within that stretch it comes nearest at 1.99 eV, where ε is −6.6 + 36i across c and 5.3 + 29i along c."]}, "run_times": {"this_property": ["r²SCAN single point with independent-particle optics (12 atoms, 375 k-points, 194 bands, k·p interpolation between the k-points): 2.5 min on 4 vCPUs (AMD EPYC)."]}}